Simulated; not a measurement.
{"formula": "TbHg3", "space_group": "P6_3/mmc", "property": "orbital make-up of the electronic states", "method": {"name": "r²SCAN, with Löwdin's projections of the states", "program": "our DFT code", "known_error": "In our tests on 61 crystals, our DFT code and VASP agreed within 0.05 eV on a centre and 1 point on a share nine times in ten, but another choice of orbitals often changes a share by 10 to 60% of itself, and typically moves a centre by 0.1 eV, or by 0.3 for an early metal's d and 0.7 for a metal's p."}, "notes": ["Our DFT code projects the states on free atoms' orbitals, made orthogonal by Löwdin's method, and our own script averages over energy, so counts and shares are approximate.", "A shell's centre is the mean energy of the middle 80% of its filled states, over all its element's atoms, and its marks are the means around their 10% and 90% points. Its count includes its share of the bonds, so a formally empty shell has one too.", "Energies are from the Fermi level, and states are counted down to −17 eV. A shell may have gaps between its marks, so its centre is a mean and needn't be a level. Weight in a distant band can pull a mark far out, and the centre too.", "Densities of states are of both spins, and are converged to about 5%, except beside narrow peaks and in dips. Those at the Fermi level are averaged over about 0.1 eV, so beside a steep edge they take in its tail.", "The rest of the states lies in shells that aren't named, such as most elements' outer s, or in no orbital, as between the atoms. Most metals' empty p shells aren't projected on, so their neighbours' counts and shares take in part of that weight.", "The d shell of Tb is wide enough to take in part of the neighbours' states, so its weight in the filled states and at the Fermi level can be too high.", "These states are calculated without spin–orbit coupling, which would split Hg 5d.", "The remaining notes are on the crystal's structure and ground state.", "Tb is calculated as trivalent, with its 4f electrons held in the core, so their moment and levels are left out. Its PAW file is pslibrary's, regenerated with an added f projector that was set by agreement with VASP.", "The ground state's values with spin–orbit coupling are our DFT code's without it, plus the changes that VASP finds in r²SCAN, since our DFT code can't add it with our PAW files that hold 4f electrons in the core."], "structure": {"cell": {"a": 6.611, "c": 4.935}, "sites": [["Tb", "2c", "1/3", "2/3", 0.25], ["Hg", "6h", 0.8344, 0.6688, 0.25]], "relaxed_in": "r²SCAN", "starting_structure": "a calculated one from the Materials Project"}, "values": {"filled_shells": {"Tb 5d": {"electrons_per_atom": 2.8, "centre_eV": -2.41, "lower_mark_eV": -7.4, "upper_mark_eV": -0.2}, "Hg 5d": {"electrons_per_atom": 9.9, "centre_eV": -7.71, "lower_mark_eV": -8.5, "upper_mark_eV": -6.9}}, "states_at_the_fermi_level_per_eV_per_atom": 0.46, "mean_states_per_eV_per_atom_in_ranges_from_the_fermi_level": {"−1.5 to 0 eV": 0.45, "−0.3 to 0 eV": 0.52, "0 to 0.3 eV": 0.5, "0 to 1.5 eV": 0.46}, "shares_at_the_fermi_level_percent": {"Tb 5d": 58, "Hg 5d": 3, "the rest": 39}, "states_at_the_fermi_level_per_eV_per_atom_of_its_element": {"Tb 5d": 1.05, "Hg 5d": 0.02}}, "ground_state": {"method": "r²SCAN", "program": "our DFT code", "energy_above_hull_meV_per_atom": 0, "magnetic_order_without_4f_moments": "none"}, "notes_on_the_results": {"notes": ["Within 1.5 eV of the Fermi level the density of states, per eV and atom and averaged over about 0.1 eV, is highest (0.60) at −0.40 eV. Within 1.5 eV of the Fermi level it is lowest (0.23) at the lower end of that range."]}, "run_times": {"this_property": ["Our DFT code, r²SCAN single point with density of states (8 atoms, 252 k-points, 1,872-point k-mesh for the density of states): 32 s on 4 vCPUs (AMD EPYC)."]}}